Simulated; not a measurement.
{"material": "amorphous Si₆₉Y₂₃B₈ oxide", "family": "silicate glasses and oxynitrides", "design": {"base": "Si", "second": "B", "second_percent": 8, "third": "Y", "third_percent": 23, "fourth": null, "fourth_percent": 0, "nitrogen": 0}, "nominal_atomic_percent": {"B": 2.81, "O": 64.85, "Si": 24.25, "Y": 8.08}, "method": "One cell of this glass, which learned potentials quenched from the melt and DFT then relaxed. One cell's values scatter about the glass's. Springs kept the hot anions from pairing. So fast a quench leaves more disorder than a real glass has, and the composition may really crystallise or unmix. VASP then calculated the cells in r²SCAN+rVV10 at one k-point, without spin. A cell counts as relaxed if no force is over 0.15 eV/Å. A learned potential proposes how the ions follow a strain or a field, and directions in which it slides are pinned. That can leave one cell's modulus a fifth too high. The moduli are Voigt's averages, an upper bound. Neighbours are counted within 1.32 times the cation's usual distance to its three nearest anions, and their means are over the cations. The mean bond length averages each kind of bond's median. The formation energy is from the elements' crystals and molecules, whose runs had their own cutoff and k-meshes, with no correction. The electrons' responses are plain r²SCAN's. The spectrum is of independent electrons on a finer mesh, with the empty bands raised by HSE06's shift. Tauc's line is fitted where α is 30,000 to 200,000 per cm, and no gap is given where it ends well below the cells' lowest transitions. The index is at 633 nm, from ε∞ in a finite field, with that spectrum's dispersion.", "check_against_measurements": {"summary": "Against measurements on dense films and bulk glasses of oxides and oxynitrides, this method's mean error, and its root-mean-square error in a change, were: density 1% low and 5% (45 cases); Young's modulus 18% low and 21% (29 cases); index 1% high and 3% (34 cases); dielectric constant κ 3% low and 37% (76 cases); Tauc gap 13% low and 23% (31 cases, and 1 with no value). Over amorphous materials of all sorts, they were 1% high and 2% for 50 bond lengths, and 1% high and 13% for 53 coordination numbers. No formation energy or thermal conductivity was compared.", "properties": {"density": {"bar": "met", "least_change_taken_as_resolved": "12%"}, "Young's modulus": {"bar": "missed, with an error in a change of 21% (23% among films), against a bar of 11% and 64% for predicting no change", "least_change_taken_as_resolved": "26%"}, "refractive index": {"bar": "missed, with an error in a change of 4.1% among films, against a bar of 3.5% and 19% for predicting no change", "least_change_taken_as_resolved": "7%"}, "dielectric constant κ": {"bar": "missed, with an error in a change of 37% (45% among films), against a bar of 15% and 90% for predicting no change", "least_change_taken_as_resolved": "57%"}, "Tauc gap": {"bar": "missed, with an error in a change of 23%, against a bar of 9% and 39% for predicting no change", "least_change_taken_as_resolved": "26%"}, "mean bond length": {"bar": "missed, with an error in a change of 2.7% among films, against a bar of 2% and 22% for predicting no change", "least_change_taken_as_resolved": "4%"}, "mean coordination number": {"bar": "missed, with an error in a change of 13% (15% among films), against a bar of 10% and 69% for predicting no change", "least_change_taken_as_resolved": "17%"}}}, "caution": "Some of these results are doubtful; see the notes after them.", "atoms_in_the_cell": {"B": 3, "O": 66, "Si": 24, "Y": 9}, "density_g_per_cm3": 2.961, "youngs_modulus_gpa": 58.133, "mean_coordination": 4.417, "mean_bond_length_angstrom": 1.844, "formation_energy_ev_per_atom": -3.128, "static_dielectric_constant": 6.692, "refractive_index": 1.598, "tauc_gap_ev": 6.78, "bulk_modulus_gpa": 47.497, "shear_modulus_gpa": 22.427, "electronic_dielectric_constant": 2.517, "hse06_gap_between_levels_at_gamma_ev": 6.14, "failures": [], "structure_from_the_learned_potential": {"cubic_cell_side_angstrom": 11.336, "positions_angstrom": {"B": [[1.005, 7.123, 4.346], [5.07, 5.297, 0.393], [3.335, 1.907, 7.136]], "O": [[5.567, 8.273, 0.927], [8.777, 2.658, 7.923], [2.519, 1.643, 8.272], [1.274, 8.336, 4.285], [3.812, 3.372, 7.073], [2.435, 3.497, 3.618], [6.323, 1.278, 5.297], [3.0, 5.774, 10.167], [2.084, 0.739, 10.64], [9.718, 7.325, 1.085], [5.268, 9.545, 3.926], [7.909, 9.205, 10.405], [8.872, 6.52, 7.953], [4.527, 1.863, 3.464], [6.802, 3.257, 3.544], [5.289, 7.593, 5.73], [5.883, 4.896, 6.194], [0.45, 5.179, 9.827], [8.538, 5.347, 10.992], [4.627, 5.647, 8.143], [10.808, 10.476, 10.802], [5.82, 10.179, 6.397], [9.9, 8.245, 6.222], [7.911, 8.848, 1.967], [4.278, 4.796, 1.242], [8.582, 0.457, 9.479], [9.681, 7.923, 3.688], [10.806, 0.954, 1.602], [9.567, 10.353, 4.614], [2.001, 3.304, 10.692], [2.386, 1.933, 5.942], [5.894, 5.778, 10.927], [2.499, 10.548, 5.579], [1.102, 8.783, 9.735], [0.963, 5.849, 4.271], [6.214, 3.532, 8.422], [6.443, 11.332, 11.011], [0.172, 0.627, 5.475], [11.114, 4.505, 7.104], [4.381, 0.988, 7.026], [3.245, 7.705, 2.221], [3.191, 7.806, 8.465], [7.385, 2.932, 0.472], [3.942, 10.129, 1.67], [9.581, 3.858, 1.483], [6.888, 0.832, 2.772], [10.055, 9.061, 8.664], [1.42, 5.371, 0.925], [5.868, 5.808, 3.826], [2.062, 5.462, 7.765], [7.557, 8.706, 5.077], [3.319, 8.511, 10.96], [4.37, 2.211, 10.675], [10.534, 9.67, 1.922], [7.488, 5.24, 2.036], [8.713, 11.204, 0.711], [3.102, 10.37, 8.983], [3.576, 5.659, 5.018], [9.255, 0.307, 6.802], [2.152, 0.767, 3.636], [8.299, 5.006, 4.768], [0.064, 7.026, 7.964], [0.625, 11.087, 8.6], [6.824, 0.825, 7.816], [2.801, 2.022, 1.469], [9.332, 1.641, 4.392]], "Si": [[5.805, 0.454, 6.595], [9.9, 0.464, 5.3], [9.467, 8.484, 2.183], [11.26, 9.849, 9.403], [6.109, 1.808, 3.786], [1.836, 4.864, 10.784], [1.757, 0.565, 5.257], [9.931, 7.709, 7.743], [2.971, 2.07, 3.042], [2.702, 8.915, 9.545], [8.119, 4.301, 0.822], [10.358, 10.939, 0.926], [7.194, 4.852, 3.625], [7.915, 10.78, 10.615], [8.46, 1.1, 7.951], [3.997, 8.604, 1.072], [0.448, 5.495, 8.162], [2.89, 2.029, 11.204], [2.092, 0.323, 9.068], [5.148, 4.238, 7.524], [5.137, 6.044, 5.258], [9.158, 8.829, 4.938], [3.255, 6.227, 8.633], [5.989, 9.015, 5.276]], "Y": [[8.699, 4.575, 6.893], [6.233, 10.293, 1.838], [7.456, 7.411, 0.16], [6.321, 2.057, 10.061], [10.569, 5.529, 0.492], [8.947, 1.81, 2.286], [2.026, 4.17, 5.743], [3.03, 9.678, 3.677], [2.903, 5.575, 2.72]]}}, "structure_relaxed_by_dft": {"cubic_cell_side_angstrom": 11.285, "positions_angstrom": {"B": [[0.954, 7.094, 4.328], [5.038, 5.243, 0.379], [3.297, 1.919, 7.119]], "O": [[5.547, 8.214, 0.968], [8.775, 2.635, 7.857], [2.457, 1.67, 8.245], [1.248, 8.304, 4.287], [3.772, 3.373, 7.039], [2.396, 3.47, 3.604], [6.274, 1.31, 5.311], [3.03, 5.771, 10.105], [1.968, 0.749, 10.599], [9.688, 7.258, 1.103], [5.239, 9.503, 3.93], [7.904, 9.141, 10.401], [8.894, 6.464, 7.801], [4.487, 1.825, 3.448], [6.731, 3.269, 3.52], [5.244, 7.552, 5.742], [5.846, 4.838, 6.118], [0.468, 5.221, 9.74], [8.504, 5.298, 10.908], [4.676, 5.634, 8.095], [10.793, 10.429, 10.774], [5.801, 10.141, 6.396], [9.875, 8.394, 6.217], [7.899, 8.807, 1.995], [4.249, 4.739, 1.233], [8.569, 0.446, 9.464], [9.671, 7.896, 3.709], [10.794, 0.949, 1.655], [9.407, 10.38, 4.51], [1.973, 3.322, 10.63], [2.356, 1.917, 5.917], [5.856, 5.743, 10.865], [2.524, 10.487, 5.588], [1.127, 8.726, 9.681], [0.924, 5.819, 4.236], [6.173, 3.463, 8.374], [6.425, 11.256, 11.001], [0.162, 0.539, 5.464], [11.144, 4.481, 7.026], [4.346, 0.994, 7.048], [3.203, 7.664, 2.216], [3.249, 7.81, 8.402], [7.296, 2.898, 0.45], [3.921, 10.086, 1.677], [9.5, 3.811, 1.476], [6.884, 0.825, 2.805], [10.002, 8.96, 8.7], [1.418, 5.383, 0.905], [5.836, 5.83, 3.786], [2.109, 5.476, 7.702], [7.51, 8.626, 5.07], [3.335, 8.478, 10.903], [4.297, 2.137, 10.611], [10.536, 9.602, 1.926], [7.415, 5.228, 1.972], [8.709, 11.156, 0.74], [3.092, 10.373, 8.958], [3.537, 5.64, 4.978], [9.201, 0.253, 6.786], [2.115, 0.739, 3.628], [8.292, 5.016, 4.673], [0.119, 7.033, 7.795], [0.591, 11.015, 8.534], [6.801, 0.808, 7.82], [2.746, 2.009, 1.462], [9.326, 1.73, 4.45]], "Si": [[5.766, 0.465, 6.602], [9.837, 0.472, 5.291], [9.453, 8.429, 2.192], [11.215, 9.78, 9.378], [6.068, 1.811, 3.786], [1.841, 4.886, 10.71], [1.745, 0.535, 5.254], [9.915, 7.697, 7.663], [2.929, 2.042, 3.033], [2.725, 8.896, 9.489], [8.051, 4.257, 0.781], [10.354, 10.889, 0.952], [7.149, 4.859, 3.571], [7.905, 10.718, 10.603], [8.441, 1.081, 7.936], [3.977, 8.559, 1.078], [0.495, 5.513, 8.079], [2.814, 2.018, 11.149], [2.035, 0.34, 9.025], [5.136, 4.203, 7.472], [5.098, 6.017, 5.224], [9.095, 8.841, 4.907], [3.303, 6.228, 8.571], [5.95, 8.967, 5.283]], "Y": [[8.742, 4.519, 6.768], [6.21, 10.244, 1.863], [7.421, 7.351, 0.195], [6.247, 1.995, 10.009], [10.52, 5.466, 0.49], [8.927, 1.798, 2.326], [1.976, 4.15, 5.713], [3.008, 9.615, 3.677], [2.878, 5.536, 2.708]]}}, "notes_on_the_results": {"known_limit": "Over the 6 cells of amorphous Si₆₉Y₂₃B₈ oxide, 4 of the 16 B atoms have only two neighbours. The learned potential's fast quench often leaves such atoms, so boron's coordination here, and the properties that depend on it, needn't be a real glass's."}, "run_times": ["melt and quench on the learned potential PET-MAD-S 1.6 (with VASP's single points, to correct its pressure), 6 runs (97 to 102 atoms): 6,113 to 8,130 s each on 4 vCPUs (AMD EPYC).", "r²SCAN+rVV10 relaxation in VASP, 6 runs (97 to 102 atoms): 260 to 1,293 s each on 16 vCPUs (AMD EPYC, Intel Xeon).", "r²SCAN response to a field in VASP, 4 runs (97 to 102 atoms): 1,037 to 1,711 s each on 16 vCPUs (AMD EPYC, Intel Xeon).", "r²SCAN+rVV10 force constants in VASP, 4 runs (97 to 102 atoms): 402 to 769 s each on 16 vCPUs (AMD EPYC, Intel Xeon).", "r²SCAN+rVV10 elastic constants in VASP, 6 runs (97 to 102 atoms): 859 to 1,279 s each on 16 vCPUs (AMD EPYC, Intel Xeon).", "HSE06 levels in VASP, 4 runs (97 to 102 atoms): 126 to 238 s each on 16 vCPUs (AMD EPYC, Intel Xeon).", "r²SCAN optical spectrum in VASP, 4 runs (97 to 102 atoms): 423 to 617 s each on 16 vCPUs (AMD EPYC, Intel Xeon).", "r²SCAN response to a field in VASP (again, by damped steps, as the Born charges had missed their sum rule) (97 atoms): 1,401 s on 16 vCPUs (Intel Xeon)."]}